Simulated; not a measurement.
{"formula": "Li6Co2O7", "space_group": "P-1", "property": "relaxed structure and formation energy", "method": {"name": "r²SCAN+U (U = 2.3 eV on Co)", "program": "dft", "known_error": "On oxides and halides with a U in our tests, it missed measured formation enthalpies by 0.03 eV per atom and volumes by 1% on average. Its competing phases and elements may have used any of our builds. Put on one zero, their energies agreed within 0.13 meV per atom in nine of ten, but about one magnetic run in fifty ended in another state."}, "notes": ["A learned potential took the relaxation's first steps, and DFT finished it. No distortion of lower symmetry was looked for, except any that an order of spins or orbitals brings, so the crystal may be unstable against one.", "The hull is built from a list of measured and predicted phases of these elements, in the same method. Most of those were relaxed by a learned potential and then loosely by DFT, which in a few left the potential's cell as it was.", "The energies of the metals with a U, and of O₂, F₂ and Cl₂, each have a shift that is fitted to measured formation enthalpies.", "A label such as Li1 counts that element's sites, in the structure's order.", "The formation energy is relative to bcc Li, Co's fitted energy and O₂'s fitted energy.", "Our list of phases has no other structure of this formula, so none was compared.", "Its gap is called direct or indirect in the zone of the magnetic cell, which is twice as large as the crystal's primitive cell and folds its bands.", "In our tests on oxides, the gap in r²SCAN with a U missed measured ones by 0.5 eV on average, and was about as often too wide as too narrow.", "r²SCAN+U can choose the wrong magnetic order, or give one to a crystal that really has none."], "caution": "Some of these results are doubtful; see the notes after them.", "structure": {"cell": {"a": 4.845, "b": 4.94, "c": 5.614, "alpha": 88.25, "beta": 73.31, "gamma": 79.48}, "sites": [["Li", "2i", 0.2649, 0.5772, 0.4416], ["Li", "2i", 0.2666, 0.1322, 0.1646], ["Li", "2i", 0.2816, 0.1356, 0.7038], ["Co", "2i", 0.2513, 0.6339, 0.9322], ["O", "1a", 0, 0, 0], ["O", "2i", -0.0036, 0.494, 0.2258], ["O", "2i", 0.4645, 0.7598, 0.6453], ["O", "2i", 0.4795, 0.714, 0.1211]], "relaxed_in": "r²SCAN+U (U = 2.3 eV on Co)", "before_relaxation": {"source": "a calculated one from the Open Quantum Materials Database", "space_group": "P-1", "cell": {"a": 4.865, "b": 4.905, "c": 5.615, "alpha": 87.99, "beta": 72.87, "gamma": 78.92}, "sites": [["Li", "2i", 0.2651, 0.582, 0.4407], ["Li", "2i", 0.2682, 0.1296, 0.1706], ["Li", "2i", 0.2812, 0.1369, 0.6992], ["Co", "2i", 0.2483, 0.6289, 0.9337], ["O", "1a", 0, 0, 0], ["O", "2i", 0.0004, 0.4985, 0.2297], ["O", "2i", 0.4652, 0.7615, 0.6428], ["O", "2i", 0.4909, 0.7147, 0.119]]}}, "values": {"formation_energy_eV_per_atom": -1.705, "energy_above_hull_meV_per_atom": 47, "band_gap_eV": 1.14, "gap_is_direct": false, "least_direct_gap_eV": 1.23, "density_g_per_cm3": 3.56, "volume_Å3_per_atom": 8.43, "magnetic_order": "antiferromagnetic", "kind_of_order_is_decided_in_this_method": true, "net_moment_μB_per_formula_unit": 0.0, "dimensions_of_bonding": 3, "is_polar": false, "nearest_neighbours_Å": {"Co–O": 1.81, "Li–O": 1.9}, "neighbours": {"Li1, Li2 and Li3": "5 O at 1.90 to 2.12 Å [LiO₅ square pyramid]", "Co": "6 O at 1.81 to 1.97 Å [CoO₆ octahedron, angles 82 to 95°]", "O1": "2 Co at 1.97 Å and 4 Li (2 at 1.99 and 2 at 2.01 Å)", "O2 and O4": "2 Co at 1.83 to 1.95 Å and 4 Li at 1.95 to 2.12 Å", "O3": "1 Co at 1.81 Å and 5 Li at 1.90 to 2.10 Å"}, "shortest_distances_of_other_pairs_Å": {"Li–Li": 2.53, "Li–Co": 2.7, "Co–Co": 2.82}, "lowest_mixture_of_other_formulas": [{"formula": "Li2CoO3", "space_group": "C2/m", "share_of_atoms": 0.8, "formation_energy_eV_per_atom": -1.682, "structure_is_from": "the Materials Project"}, {"formula": "Li2O", "space_group": "Fm-3m", "share_of_atoms": 0.2, "formation_energy_eV_per_atom": -2.031, "structure_is_from": "the Materials Project"}], "energy_above_that_mixture_meV_per_atom": 47}, "notes_on_the_results": {"notes": ["Through their 5 O, Li1 and Li3 each share edges with 5 Li and 3 Co, and corners with 7 Li (Li–O–Li 95 to 180°) and 2 Co. Through its 5 O, Li2 shares edges with 4 Li and 4 Co, and corners with 8 Li (Li–O–Li 95 to 180°) and 1 Co. Through its 6 O, Co shares edges with 10 Li and 2 Co, and corners with 5 Li and 1 Co (Co–O–Co 180°).", "The relaxed crystal is itself among the listed phases, one from OQMD.", "Occupations of the d shells' natural orbitals, out of 1 for each spin, with U = 2.3 eV on Co: Co, majority 1.00 × 3, 0.55, 0.52 and minority 1.00, 0.99, 0.49, 0.32, 0.22.", "The electrons with a U may settle in several states, and this is the lowest that a search found in this cell."]}, "run_times": {"relaxation_and_ground_state": ["The learned potential PET-OMat, first guess at the structure, which DFT may not use (15 atoms): 10 s on 4 vCPUs (AMD EPYC).", "r²SCAN+U single point, 13 runs (15 atoms): from 9 s (48 k-points, light settings) to 66 s (72 k-points, spin-polarised) on 4 vCPUs, summing to 5.7 min.", "r²SCAN+U single point, 27 runs (spin-polarised): from 5 s (30 atoms, 24 k-points, light settings) to 35 s (15 atoms, 720 k-points) on 16 vCPUs, summing to 5.2 min.", "r²SCAN+U search for the lowest filling of the orbitals, 3 runs (spin-polarised, light settings): from 52 s (30 atoms, 12 k-points) to 4.6 min (15 atoms, 3×3×3 k-mesh) on 4 vCPUs, summing to 7.3 min.", "r²SCAN+U relaxation, 4 runs (spin-polarised): from 14 s (15 atoms, 75 k-points, 6 steps) to 86 s (15 atoms, 288 k-points, 8 steps) on 16 vCPUs, summing to 2.4 min.", "r²SCAN+U single point with band energies, 3 runs (30 atoms, 160 k-points, spin-polarised): from 25 s (bands at 31 k-points) to 69 s (bands at 30 k-points) on 16 vCPUs, summing to 2.2 min.", "Together these used 3.5 vCPU-hours."]}}